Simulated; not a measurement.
{"series": "Exchange of hydroxide, oxide or water for NO₃⁻, and a proton, to give Hf(IV) with 1 × nitrate, at a net charge of q", "what_changes": "the net charge q, by protons", "about": "These values are gathered from the members' own records, and the series may have further members that aren't given here. A pair of members is compared in the methods that have both. The methods disagree on it if two put it in opposite orders, each by more than any stated margin, and it's otherwise too close to tell if one is within that margin. Signs are counted likewise. A percentage is null where the mean size is within the margin. Agreement between methods doesn't show that they're right.", "quantities": [{"quantity": "log₁₀ K of exchange, with 12 outer waters", "methods_and_checks": ["Single points in def2-TZVPD and SMD water, with any CCSD(T) in a local approximation (DLPNO) and near its basis limit, on B3LYP-D4's structures and vibrations of the lowest forms that a learned potential proposed, at 25 °C. Any CCSD(T) has ωB97M-V's outer waters. All methods share their arrangements, which scatter by about 6 kJ/mol a solute, so small differences between members may be chance. We found too few measured constants of this sort to check it. As a rough guide, this is the check of our binding constants. Against 553 binding constants that were measured, or follow from measured constants, ωB97M-V's values with 12 outer waters were 2.5 powers of ten off on average (50% of their mean size), with a mean error of +1.8."], "members": [{"member": "q = +2", "note": "[Hf(OH)₂(H₂O)₆]²⁺ + NO₃⁻ + H⁺ ⇌ [Hf(NO₃)(OH)(H₂O)₅]²⁺ + 2 H₂O.", "ωB97M-V": 3.8, "PBE0-D3(BJ)": 3.8, "r²SCAN-D4": 3.0, "CCSD(T)": 5.9}, {"member": "q = 0", "note": "[Hf(OH)₄(H₂O)₂] + NO₃⁻ + H⁺ ⇌ [Hf(NO₃)(OH)₃(H₂O)₃].", "ωB97M-V": 4.6, "PBE0-D3(BJ)": 1.8, "r²SCAN-D4": 3.3, "CCSD(T)": 4.6}], "agreement": {"margin": 0.5, "all methods": {"on_each_member's_sign": {"agree": 2, "disagree": 0}, "on_each_pair's_order": {"agree": 0, "disagree": 1}}, "PBE0-D3(BJ) against ωB97M-V": {"on_each_member's_sign": {"agree": 2, "disagree": 0}, "on_each_pair's_order": {"agree": 0, "disagree": 1}, "mean_difference": -1.4, "mean_absolute_difference_as_percent_of_the_mean_size": 33.3, "mean_absolute_difference_in_changes_between_members_as_percent_of_their_mean_size": 350.0}, "r²SCAN-D4 against ωB97M-V": {"on_each_member's_sign": {"agree": 2, "disagree": 0}, "on_each_pair's_order": {"agree": 0, "disagree": 0, "too_close_to_tell": 1}, "mean_difference": -1.05, "mean_absolute_difference_as_percent_of_the_mean_size": 25.0, "mean_absolute_difference_in_changes_between_members_as_percent_of_their_mean_size": 62.5}, "CCSD(T) against ωB97M-V": {"on_each_member's_sign": {"agree": 2, "disagree": 0}, "on_each_pair's_order": {"agree": 0, "disagree": 1}, "mean_difference": 1.05, "mean_absolute_difference_as_percent_of_the_mean_size": 25.0, "mean_absolute_difference_in_changes_between_members_as_percent_of_their_mean_size": 262.5}}}, {"quantity": "log₁₀ K of exchange, with no outer waters", "methods_and_checks": ["Single points in def2-TZVPD and SMD water, with any CCSD(T) in a local approximation (DLPNO) and near its basis limit, on B3LYP-D4's structures and vibrations of the lowest forms that a learned potential proposed, at 25 °C. Each species' form was chosen by ωB97M-V, allowing for outer waters, and so needn't be its lowest without them, or in another method. We found too few measured constants of this sort to check it. As a rough guide, this is the check of our binding constants. Against 553 binding constants that were measured, or follow from measured constants, ωB97M-V's values with no outer waters were 9.3 powers of ten off on average (185% of their mean size), with a mean error of +9.3."], "members": [{"member": "q = +2", "note": "[Hf(OH)₂(H₂O)₆]²⁺ + NO₃⁻ + H⁺ ⇌ [Hf(NO₃)(OH)(H₂O)₅]²⁺ + 2 H₂O.", "ωB97M-V": 1.2, "PBE0-D3(BJ)": 3.8, "r²SCAN-D4": 2.8, "LC-ωPBE-D3(BJ)": 4.1, "CCSD(T)": 5.0}, {"member": "q = 0", "note": "[Hf(OH)₄(H₂O)₂] + NO₃⁻ + H⁺ ⇌ [Hf(NO₃)(OH)₃(H₂O)₃].", "ωB97M-V": 0.4, "PBE0-D3(BJ)": 1.8, "r²SCAN-D4": 2.6, "LC-ωPBE-D3(BJ)": 1.4, "CCSD(T)": 2.0}], "agreement": {"margin": 0.5, "all methods": {"on_each_member's_sign": {"agree": 1, "disagree": 0, "too_close_to_tell": 1}, "on_each_pair's_order": {"agree": 0, "disagree": 0, "too_close_to_tell": 1}}, "PBE0-D3(BJ) against ωB97M-V": {"on_each_member's_sign": {"agree": 1, "disagree": 0, "too_close_to_tell": 1}, "on_each_pair's_order": {"agree": 1, "disagree": 0}, "mean_difference": 2.0, "mean_absolute_difference_as_percent_of_the_mean_size": 250.0, "mean_absolute_difference_in_changes_between_members_as_percent_of_their_mean_size": 150.0}, "r²SCAN-D4 against ωB97M-V": {"on_each_member's_sign": {"agree": 1, "disagree": 0, "too_close_to_tell": 1}, "on_each_pair's_order": {"agree": 0, "disagree": 0, "too_close_to_tell": 1}, "mean_difference": 1.9, "mean_absolute_difference_as_percent_of_the_mean_size": 237.5, "mean_absolute_difference_in_changes_between_members_as_percent_of_their_mean_size": 75.0}, "LC-ωPBE-D3(BJ) against ωB97M-V": {"on_each_member's_sign": {"agree": 1, "disagree": 0, "too_close_to_tell": 1}, "on_each_pair's_order": {"agree": 1, "disagree": 0}, "mean_difference": 1.95, "mean_absolute_difference_as_percent_of_the_mean_size": 243.7, "mean_absolute_difference_in_changes_between_members_as_percent_of_their_mean_size": 237.5}, "CCSD(T) against ωB97M-V": {"on_each_member's_sign": {"agree": 1, "disagree": 0, "too_close_to_tell": 1}, "on_each_pair's_order": {"agree": 1, "disagree": 0}, "mean_difference": 2.7, "mean_absolute_difference_as_percent_of_the_mean_size": 337.5, "mean_absolute_difference_in_changes_between_members_as_percent_of_their_mean_size": 275.0}}}, {"quantity": "the product's shortest bond from the centre to that ligand, in Å", "methods_and_checks": ["B3LYP-D4 in C-PCM water, with no outer waters. Each species' form was chosen by ωB97M-V, allowing for outer waters, and so needn't be its lowest without them, or in another method."], "members": [{"member": "q = +2", "note": "In [Hf(NO₃)(OH)(H₂O)₅]²⁺.", "B3LYP-D4": 2.272}, {"member": "q = 0", "note": "In [Hf(NO₃)(OH)₃(H₂O)₃].", "B3LYP-D4": 2.359}]}]}